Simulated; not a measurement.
{"formula": "PrNiGa", "space_group": "Pnma", "property": "optical response and colour of a metal", "method": {"name": "r²SCAN", "program": "our DFT code", "known_error": "In our tests on 21 metals, its reflectance near 633 nm missed the measured one by 4 percentage points in the median, but by 19 to 28 in copper, TiN and AuAl₂, and in an earlier test by 38 in VN."}, "notes": ["The spectrum is that of independent particles, without local fields or spin–orbit coupling. The free electrons' damping isn't calculated, but taken as 0.1 eV. The transitions between bands are smeared by 0.1 eV, and their lifetimes, which would smooth peaks and dips, are left out.", "A reflectance is a flat surface's at normal incidence, and the colour is that of its mirror reflection in daylight. They and ε are means over polarisations. The film is free-standing and has that mean ε, and the sunlight is AM1.5G. The sphere is far smaller than the wavelength, and a value for a range is a mean over photon energy. The dip is the lowest clear local minimum from 390 to 750 nm, and its place is only rough.", "The 4f electrons of Pr are held in the core, so every transition from or to them is missing.", "The lowest plasmon is taken as the first energy at which ε₁ rises through zero with an ε₂ under 2, or under 5 if that zero is sharp. The strongest peak of energy loss can lie far higher. Over 8 eV ε₁ often grazes zero, so the plasmon can be many eV wide, and another zero could have counted. Its energy hasn't been tested against measurement.", "The remaining notes are on the crystal's structure and ground state.", "Pr is calculated as trivalent, with its 4f electrons held in the core, so their moment and levels are left out. Its PAW file is pslibrary's, regenerated with an added f projector that was set by agreement with VASP."], "structure": {"cell": {"a": 7.433, "b": 4.567, "c": 6.8}, "sites": [["Pr", "4c", 0.0329, 0.25, 0.1816], ["Ni", "4c", 0.3513, 0.25, 0.9227], ["Ga", "4c", 0.1828, 0.25, 0.6094]], "relaxed_in": "r²SCAN", "starting_structure": "a calculated one from the Materials Project"}, "values": {"unscreened_plasma_energy_of_free_electrons_eV": 2.87, "least_unscreened_plasma_energy_over_polarisations_eV": 2.76, "polarisation_of_plasmon_and_onset": "none, as they are those of the mean ε", "lowest_plasmon_eV": 13.61, "interband_onset_eV": null, "reflectance_percent": {"450 nm": 49, "550 nm": 54, "633 nm": 52, "650 nm": 52}, "permittivity_at_633_nm": {"ε1": 4.7, "ε2": 21}, "dip_in_reflectance": {"wavelength_nm": 400, "reflectance_percent": 47}, "interband_ε2": {"0.5 eV": 63, "0.75 eV": 38, "1 eV": 32, "1.25 eV": 22, "1.5 eV": 21, "2 eV": 21, "3 eV": 14, "5 eV": 7.7}, "colour_CIELAB": {"L*": 78, "a*": -2, "b*": 3, "C*": 4}, "sunlight_absorbed_by_an_opaque_piece_percent": 44, "daylight_through_a_10_nm_film_percent": 22, "width_of_hyperbolic_range_eV": 0.0, "absorption_of_a_small_sphere_in_water_um2_per_um3": {"400 to 700 nm": 14, "700 to 1350 nm": 5.7}, "mean_interband_ε2_from_800_to_2500_nm": 33}, "ground_state": {"method": "r²SCAN", "program": "our DFT code", "energy_above_hull_meV_per_atom": 14, "magnetic_order_without_4f_moments": "none"}, "notes_on_the_results": {"notes": ["The free electrons' plasma energy is 2.87 eV (2.9 along a, 2.9 along b and 2.8 along c). The mean ε₁ first rises through zero at 1.29 eV, but with an ε₂ of 22 that is too damped to count as a plasmon. The lowest zero that is sharp, or has little loss, is the plasmon at 13.61 eV.", "The mean ε₂ of the transitions between bands is already over 1 at 0.3 eV, the lowest energy that is looked at, so no onset is given. A clear window, in which it stays under 1 just above the plasmon, is looked for only where the plasmon lies under 5 eV.", "At 633 nm, by axis, ε is −0.86 + 18i along a, 8.2 + 23i along b and 6.9 + 22i along c.", "The absorption of a small sphere of it in water has no strong, clear peak between 0.5 and 5 eV, but rises to 68 μm² per μm³ by 5 eV. The sphere's plasmon needs ε₁ near −3.5 and a small ε₂.", "From 1.16 eV to 3.15 eV, ε₁ is negative for one polarisation and positive for another, and that is the widest of several such stretches. But to count as hyperbolic it has to be larger in size than ε₂ in both, and no such range is 0.05 eV wide. Within that stretch it comes nearest at 1.22 eV, where ε is −4.6 + 27i along a, 2.9 + 15i along b and −4.7 + 29i along c.", "The remaining notes are on the crystal's structure and ground state.", "The crystal lies 14 meV per atom above another structure of this formula, one built by analogy with a form of LaNiGa, in space group P2_1/c."]}, "run_times": {"this_property": ["Our DFT code, r²SCAN single point with independent-particle optics (12 atoms, 280 k-points, 107 empty bands): 53 min on 4 vCPUs (AMD EPYC)."]}}